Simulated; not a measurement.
{"title": "the first reaction of F₂ near the Ge–Ge back bond of (*Ge)₂GeF₂, on Ge(100)-(2×1), with one H on each dimer atom (after 1 HF)", "sort": "an etchant's first reaction at a bond", "process": "chemical etching, by neutral molecules or atoms in a vacuum, with no ions, light or solvent", "equation": "the surface + F₂(g) → F (on a further Ge46) + F (on the site's own Ge49), with none of the surface's bonds parted, though Ge38–Ge46 is stretched to 3.0 Å", "notation": "A star marks an atom that is bound to the rest of the solid, a dot a dangling bond, and (g) one molecule or atom in the gas.", "surface": "Ge(100)-(2×1), with one H on each dimer atom. On the reacting Ge atom, F took the place of H. The surface had already been through (*Ge)₂(*GeH)GeF + HF(g) → (*Ge)₂GeF₂ + *GeH₂. Each earlier step gave the lowest such product that a search found, whatever its barrier.", "molecules": ["F₂, fluorine"], "method": {"slab": "The slab was cut from the bulk crystal, with 7 atomic layers and an H-capped back. The lowest 2 layers and their H are held. For this record DFT relaxed all but the 32 held atoms of the slab's 82 (Ge₅₆H₂₄F₂), in a periodic cell of 11.31 by 11.31 Å at 90° (1.28 nm²) that is 25 Å high. The cell's sides and the held atoms' places were set beforehand, with our DFT code, another plane-wave PAW code.", "dft": "Plane-wave PAW DFT in VASP 6.6.1, with a cutoff of 500 eV, a 2×2 mesh of k-points shifted from Γ by 0.5 and 0.5 of a step, Gaussian smearing of 0.01 eV and a dipole correction. Each gas is one molecule in a box, at the same cutoff. The PAW datasets are VASP's F_GW_new, Ge_GW, Ge_d and H_GW, whose projectors are applied in real space on slabs. Of an element's two, the one with the d shell as valence is for its atoms in the bonds that the search named, those that leave, those bound to N, O or F before the step, and a gas's. Structures were converged on r²SCAN+rVV10's own forces, to 0.045 eV/Å unless a doubt says otherwise, by our optimiser, in which a learned potential only chooses the next point. Each energy is then a single point from a fresh start, with its total moment held at a whole number. Where a closed shell on a slab had orbitals that polarise easily, or a narrow gap, a start with opposed moments was tried too, and a triplet if that won, if the gap was narrow or, in r²SCAN+rVV10, if one atom had filled and empty levels close together. A molecule with a small gap was tried at other total moments. Other methods began from r²SCAN+rVV10's moments, and on a slab kept an open shell's total. The lowest state is given, and that search can miss a lower one. The values in HSE06-D3(BJ), rev-vdW-DF2 and RPBE are such single points on r²SCAN+rVV10's structures, and not those methods' own minima or saddles. RPBE has no dispersion term, so can put a state that dispersion binds, as it does a large adsorbed molecule, far too high. Short launches in RPBE start each run, seed its spins, and print the charges of r²SCAN+rVV10's orbitals, which they then hold still. Their energies and forces, of which VASP can warn, aren't used. HSE06's exact exchange is on VASP's coarser grid (PRECFOCK = Fast), which by an estimate puts about 1% of such cases off by 0.02 to 0.05 eV, or over 10% of a small value.", "search": "Paths were searched with the potential PET-MAD (PET-MAD-S 1.6, learned from r²SCAN without spin), with D3(BJ) added. From 5 choices of reacting atoms it relaxed 80 poses with the bonds half made, tried to climb from 16 of them to saddles, and drove the bonds from 10 other starts, and found 10 paths, repeats included. The choices were of these sorts: end on; side on. One of the lowest paths was then tried in DFT. A lower path, or another reaction altogether, may exist. Any barrier between the gas and the path's start wasn't searched for in DFT. Beside those counts, a second search from 40 new starts, with another learned potential, offered DFT no further path. Paths that begin after some other reaction were refused.", "zero_point_terms": "They are harmonic, from the vibrations of 7 atoms at and around the reacting bonds, with all the others held. DFT's are from central differences of 0.03 Å, which soften the turning of an X–H, so that a free H₂'s or HF's reads up to about 200i cm⁻¹. "}, "known_errors": ["Where 17 saddles from the same search were set against experiments, mostly for small molecules on silicon and metals, r²SCAN+rVV10's energy from the gas was off by 0.38 eV on average (70% of their mean size), and too low in 16. Against seven measured activation energies of eliminations from silanes, halodisilanes and germanes in the gas, r²SCAN+rVV10 with zero-point terms was off by 0.18 eV on average (8%), and missed our mark on the changes between like reactions (0.28 eV off, or about 100% of their mean size). On those molecules ωB97M-V (7%) and CCSD(T) (5%) met our marks. The highest step of one atom's removal didn't predict the measured activation energies of eight whole etches of Si and SiO₂, and missed our mark. Three of those, all by halogens or their atoms, had a stage for which no path to a stable product was found, and the other five were off by 0.8 eV on average (about 80%). These checks, and any counts of repeated searches, are from calculations in our DFT code, another code. The quickest 26 of 28 steps that were searched afresh in both codes had the same sort of outcome, though in one a search found only a part of the path. Their r²SCAN+rVV10 barriers and other energies differed by a mean 0.018 eV (under 2%), and by at most 0.05 eV but for two reaction energies (0.13 and 0.28 eV), whose searches probably found different products. The other 2 weren't compared.", "In a random 44 steps with a whole barrier, a harder search from another seed moved that by a mean 0.04 eV (3%), and lowered no highest saddle by over 0.05 eV, but in two it found only a barrier 0.3 or 0.5 eV (5 or 48%) higher. Of eight with a partial or stray path, it lowered one by 1.05 eV (75% of those barriers' mean). Of 11 with no barrier, it gave a saddle in one. ", "Energies are electronic ones, extrapolated to no smearing, with no zero-point, thermal or entropy terms and no spin–orbit coupling. They hold for this slab and coverage, and the slab's size wasn't varied for this case.", "A surface that earlier steps prepared may not be in its lowest form. ", "Only this bond was searched, so the etchant may react more easily at another. "], "reacting_bonds": {"mechanism_searched": "A search for the cleavage of just this bond found no path from the whole etchant and surface. So this one asked only for one F–F bond's parting beside it, and the equation tells what followed.", "how_the_search_began": "end on", "bonds_to_break": ["F83–F84"], "pairs_that_the_search_drew_together": ["Ge49–F83"]}, "outcome": "No barrier was found along this path. DFT followed it downhill to the reacted state. It starts 0.10 eV below the reactants apart, with the gas's nearest atom 2.7 Å from one of the surface's.", "values": [{"quantity": "barrier from the path's start to its end", "definition": "No saddle was found, in r²SCAN+rVV10. The other methods didn't test that.", "eV": {"r²SCAN+rVV10": 0.0}}, {"quantity": "reaction energy", "definition": "The energy of the path's end less that of the reactants apart. It's negative where the step releases energy. The product is the minimum in which this path ends, and may not be the lowest.", "eV": {"r²SCAN+rVV10": -4.46, "HSE06-D3(BJ)": -3.79, "rev-vdW-DF2": -4.63, "RPBE": -4.09}, "agreement": "The slab's 3 methods with dispersion agree on the sign, and span 0.84 eV, or 19% of r²SCAN+rVV10's value. RPBE, without dispersion, has the same sign as r²SCAN+rVV10.", "zero_point_term_to_add_eV": {"r²SCAN+rVV10": 0.02}}], "notes": ["In HSE06-D3(BJ) the atoms' moments differ much from r²SCAN+rVV10's in the path's end.", "HSE06-D3(BJ)'s values, and any that build on them, are less sure for the path's end, where r²SCAN+rVV10's gap is under 0.3 eV, since exact exchange on so few k-points can open a false gap."], "states": {"about": "All of these are r²SCAN+rVV10's, unless a key names another method. An atom's number is its place in the cell, and a bonded neighbour is any atom within about 1.3 times the sum of the covalent radii, which at a saddle can be a mere contact. Energies count from the surface before the step, with any arriving gas far away. A slab's gap and edges are those of the whole thin slab at its k-points, surface states and underside included, so they aren't the material's own. Those points omit Γ, so they can overstate even the slab's gap, and serve only to compare states. Where a molecule has no bound empty level, its LUMO is a state of its box. The dipole is the whole cell's, and is positive where its positive end is on top. Bader's charges are left out where their basins were doubtful, and on a slab with covalent bonds between like atoms, where their signs can mislead. Hirshfeld's are on another scale, and are usually several times smaller. ", "in_order": [{"state": "the surface before the step", "is": "a minimum", "bonded_neighbours_Å": {"Ge49": "F81 1.75, F80 1.77, Ge42 2.43, Ge41 2.44"}, "hirshfeld_charges_e": {"Ge49": 0.33}, "gap_eV": {"r²SCAN+rVV10": 1.46, "HSE06-D3(BJ)": 1.83}, "band_edges_from_the_vacuum_eV": {"r²SCAN+rVV10": {"highest_filled": -5.26, "lowest_empty": -3.79}, "HSE06-D3(BJ)": {"highest_filled": -5.45, "lowest_empty": -3.62}}, "dipole_e_Å": -0.27}, {"state": "the arriving gas", "is": "a molecule of F₂", "lengths_Å": {"F83–F84": 1.4}, "bonded_neighbours_Å": {"F83": "F84 1.40", "F84": "F83 1.40"}, "hirshfeld_charges_e": {"F83": 0.0, "F84": 0.0}, "homo_lumo_gap_eV": {"r²SCAN+rVV10": 4.66, "HSE06-D3(BJ)": 7.13}}, {"state": "the path's start", "is": "no minimum, but the point from which DFT's free relaxation began, as the potential's search placed it", "energy_eV": -0.1, "lengths_Å": {"F83–F84": 1.41, "Ge49–F83": 3.84}}, {"state": "the path's end", "is": "a minimum", "energy_eV": -4.46, "lengths_Å": {"F83–F84": 3.13, "Ge49–F83": 1.76}, "bonded_neighbours_Å": {"Ge49": "F80 1.75, F83 1.76, F81 1.78, Ge41 2.57, Ge42 2.75", "F83": "Ge49 1.76", "F84": "Ge46 1.84"}, "hirshfeld_charges_e": {"Ge49": 0.42, "F83": -0.24, "F84": -0.24}, "gap_eV": {"r²SCAN+rVV10": 0.3, "HSE06-D3(BJ)": 0.29}, "dipole_e_Å": -0.67, "other_bonds_since_the_reactants": "Ge46–F84 formed"}]}, "structures": {"about": "Positions in Å of the reacting groups and the atoms that hold them, with the vacuum along +z. The minima and saddles are r²SCAN+rVV10's. The slab is periodic in its plane, so two bonded atoms may be printed a cell apart.", "the path's start": "Ge41 4.22 4.13 13.99; Ge42 7.18 7.08 14.00; Ge46 1.33 7.16 14.04; Ge49 5.54 5.76 15.23; F80 4.33 6.97 15.70; F81 6.01 5.22 16.84; F83 3.95 4.80 18.59; F84 2.88 4.47 19.44", "the path's end": "Ge41 4.28 4.20 14.02; Ge42 7.09 7.05 13.97; Ge46 1.56 6.87 14.59; Ge49 5.62 5.55 15.75; F80 5.06 7.10 16.34; F81 7.31 5.41 16.32; F83 5.03 4.51 17.03; F84 2.48 5.78 15.75"}, "run_times": ["r²SCAN+rVV10 relaxation in VASP, with the learned potential PET-MAD choosing the steps, 2 runs (80 atoms): 592 to 1,273 s each on 16 vCPUs (AMD EPYC).", "r²SCAN+rVV10 single point in VASP, after a rough start in RPBE, 9 runs (80 to 84 atoms): 241 to 2,344 s each on 32 vCPUs (AMD EPYC, Intel Xeon).", "search for the lowest product with the learned potential PET-MAD and D3(BJ), 2 runs (82 to 84 atoms): 185 to 292 s each on 16 vCPUs (AMD EPYC).", "r²SCAN+rVV10 relaxation of a molecule in VASP, with the learned potential PET-MAD choosing the steps, 2 runs (2 atoms): 112 to 123 s each on 8 vCPUs (AMD EPYC).", "r²SCAN+rVV10 single point of a molecule in VASP, after a rough start in RPBE, 2 runs (2 atoms): 94 to 95 s each on 8 vCPUs (AMD EPYC).", "r²SCAN+rVV10 relaxation in VASP, with the learned potential PET-MAD choosing the steps, 5 runs (82 to 84 atoms): 317 to 1,957 s each on 32 vCPUs (AMD EPYC, Intel Xeon).", "relaxations with the learned potential PET-MAD and D3(BJ) (82 atoms): 164 s on 8 vCPUs (AMD EPYC).", "search for the step's paths with the learned potential PET-MAD and D3(BJ), 2 runs (84 atoms): 563 to 3,274 s each on 16 vCPUs (AMD EPYC, Intel Xeon).", "starts for a second search with the learned potential PET-MAD and D3(BJ), 2 runs (84 atoms): 156 to 351 s each on 8 vCPUs (AMD EPYC).", "searches for saddles and their ends with a learned potential, and not DFT, 2 runs (84 atoms): 132 to 181 s each on one shared H100.", "rev-vdW-DF2 single point of a molecule in VASP, after a rough start in RPBE (2 atoms): 82 s on 8 vCPUs (AMD EPYC).", "RPBE single point of a molecule in VASP, after a rough start in RPBE (2 atoms): 48 s on 8 vCPUs (AMD EPYC).", "HSE06-D3(BJ) single point of a molecule in VASP, after a rough start in RPBE (2 atoms): 30 s on 8 vCPUs (AMD EPYC).", "rev-vdW-DF2 single point in VASP, after a rough start in RPBE, 4 runs (82 to 84 atoms): 206 to 1,358 s each on 16 vCPUs (AMD EPYC, Intel Xeon).", "RPBE single point in VASP, after a rough start in RPBE, 4 runs (82 to 84 atoms): 161 to 894 s each on 16 vCPUs (AMD EPYC, Intel Xeon).", "HSE06-D3(BJ) single point in VASP, after a rough start in RPBE, 4 runs (82 to 84 atoms): 620 to 4,625 s each on 32 vCPUs (AMD EPYC, Intel Xeon).", "r²SCAN+rVV10 force constants by finite differences in VASP, 4 runs (82 to 84 atoms): 2,512 to 7,750 s each on 32 vCPUs (AMD EPYC, Intel Xeon).", "r²SCAN+rVV10 force constants by finite differences in VASP (2 atoms): 323 s on 8 vCPUs (AMD EPYC).", "r²SCAN+rVV10 search for saddles and their ends in VASP, with the learned potential PET-MAD choosing the steps (84 atoms): 7,125 s on 32 vCPUs (AMD EPYC).", "search for open lines to the bond with the learned potential PET-MAD and D3(BJ) (84 atoms): 675 s on 16 vCPUs (AMD EPYC).", "search for an intact product with the learned potential PET-MAD and D3(BJ) (84 atoms): 384 s on 16 vCPUs (AMD EPYC)."]}